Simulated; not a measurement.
{"formula": "Al2SiO4(OH)2", "space_group": "Pnma", "property": "relaxed structure and ground state", "method": {"name": "BEEF-vdW", "program": "VASP 6.6.1", "in_general": "The crystal is relaxed with density functional theory in VASP, a plane-wave PAW code, using BEEF-vdW, a nonlocal van der Waals functional that was trained on molecules, solids and surfaces, with spin. DFT starts from a learned potential's guess (PET-MAD or PET-OMat) where that lies near the starting structure, and from the starting structure too where the guess goes far. A few collinear magnetic orders are tried wherever a moment survives, and the relaxation keeps the starting symmetry unless such an order lowers it. All this is at 0 K, for perfectly ordered crystals, without zero-point energy, spin–orbit coupling or a Hubbard U. VASP gives the energies, forces and stresses, and our own optimiser moves the atoms and the cell, with the stress corrected for the finite cutoff.", "caveats": ["The real crystal has each H in one of two places at random. This is an ordered model of it."]}, "structure": {"cell": {"a": 9.053, "b": 8.65, "c": 4.724}, "sites": [["Al", "8d", 0.1304, 0.0807, 0.0952], ["H", "8d", 0.2232, 0.1352, 0.5483], ["Si", "4c", 0.4399, 0.25, 0.8967], ["O", "4c", 0.0309, 0.25, 0.2985], ["O", "4c", 0.2558, 0.25, 0.9328], ["O", "8d", 0.0079, 0.5959, 0.2105], ["O", "8d", 0.2483, 0.5616, 0.9062]], "relaxed_in": "BEEF-vdW", "starting_structure": "a calculated one from the Open Quantum Materials Database", "before_relaxation": {"space_group": "Pnma", "cell": {"a": 8.948, "b": 8.479, "c": 4.662}, "sites": [["Al", "8d", 0.1298, 0.0802, 0.0974], ["H", "8d", 0.2211, 0.1383, 0.5615], ["Si", "4c", 0.4392, 0.25, 0.9004], ["O", "4c", 0.0276, 0.25, 0.2897], ["O", "4c", 0.2531, 0.25, 0.9283], ["O", "8d", 0.0061, 0.5933, 0.2162], ["O", "8d", 0.2482, 0.5652, 0.9115]]}}, "values": {"volume_Å3_per_atom": 8.41, "density_g_per_cm3": 3.23, "formation_energy_eV_per_atom": -2.369, "band_gap_eV": 5.45, "least_direct_gap_eV": 5.45, "magnetic_order": "none"}, "notes_on_the_results": {"notes": ["Relaxed Al₂SiO₄(OH)₂: space group Pnma, 44 atoms in the primitive cell, 8.41 Å³ per atom, 3.23 g/cm³", "Neighbours: Al has 6 O at 1.84 to 2.01 Å [AlO₆ octahedron, angles 84 to 101°]. H has 1 O at 0.96 Å, and faces 1 O at 2.09 Å (O–H···O 152°). Si has 4 O (1 at 1.66, 2 at 1.67 and 1 at 1.68 Å) [SiO₄ tetrahedron, angles 106 to 114°]. O1, O2 and O3 have 1 Si at 1.66 to 1.68 Å and 2 Al at 1.92 to 2.01 Å. O4 has 1 H at 0.96 Å and 2 Al at 1.84 and 1.86 Å (Al–O–Al 142°). The shortest Al–Al distance is 2.89 Å and Al–Si 3.24 Å.", "Formation energy: −2.369 eV per atom, from fcc Al (space group Fm-3m), H₂ molecules, Si (space group Fd-3m) and O₂ molecules.", "Magnetism: no moments survive from a start with parallel spins.", "Band gap (BEEF-vdW): 5.45 eV, direct, at Γ."]}, "run_times": {"this_calculation": ["The learned potential PET-MAD, first guess at the structure, which DFT may not use (44 atoms): 22 s on 4 vCPUs (AMD EPYC).", "VASP, BEEF-vdW single point, 2 runs (44 atoms): 2.5 min (16 k-points, spin-polarised, light settings) and 4.0 min (60 k-points) on 32 vCPUs (AMD EPYC).", "The learned potential PET-OMat, finite-difference Hessian to precondition DFT's relaxation (44 atoms): 13 s on 4 vCPUs (Intel Xeon).", "VASP, BEEF-vdW relaxation (44 atoms, 16 k-points, 4 steps): 11 min on 32 vCPUs (AMD EPYC).", "VASP, BEEF-vdW single point with band energies (44 atoms, 24 k-points, bands at 76 k-points): 15 min on 32 vCPUs (AMD EPYC).", "Together these used 17 vCPU-hours."]}}